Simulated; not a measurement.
{"formula": "VOBr", "space_group": "Pmmn", "property": "quasiparticle band gap", "method": {"name": "G₀W₀ from r²SCAN, without phonons or spin–orbit coupling, but for the values that name the coupling", "program": "VASP 6.6.1", "known_error": "In our tests on 16 magnetic insulators of 3d metals, G₀W₀ from r²SCAN missed the measured gap, mostly an optical one, by 0.35 eV on average and by 1.1 at worst, and was usually too narrow."}, "notes": ["The d orbitals of V are filled as in the ground state, but neither r²SCAN nor G₀W₀ has a U.", "Whether the gap is direct is judged in the zone of the magnetic cell, which is twice as large as the crystal's primitive cell and folds its bands.", "VASP gives the quasiparticle levels, in the ground state's magnetic order, and our own scripts extrapolate them in k-points and basis and interpolate them between k-points.", "The remaining notes are on the crystal's structure and ground state.", "r²SCAN+U+rVV10 can choose the wrong magnetic order, or give one to a crystal that really has none."], "caution": "Some of these results are doubtful; see the notes after them.", "values": {"band_gap_eV": 2.02, "gap_type": "indirect, but nearly direct", "least_direct_gap_eV": 2.06, "numerical_error_eV": 0.2, "band_gap_with_spin_orbit_eV": 2.01, "band_gap_in_r²SCAN_eV": 0.85, "quasiparticle_weight_at_valence_top": 0.69, "quasiparticle_weight_at_conduction_bottom": 0.67}, "structure": {"origin_choice": 2, "cell": {"a": 3.418, "b": 3.759, "c": 8.42}, "sites": [["V", "2a", 0.25, 0.25, 0.1069], ["O", "2b", 0.25, 0.75, 0.0401], ["Br", "2b", 0.25, 0.75, 0.6731]], "relaxed_in": "r²SCAN+U+rVV10 (U = 1 eV on V)", "starting_structure": "a measured one from the Crystallography Open Database"}, "ground_state": {"method": "r²SCAN+U+rVV10", "program": "our DFT code", "energy_above_hull_meV_per_atom": 0, "band_gap_eV": 1.44, "magnetic_order": "antiferromagnetic"}, "notes_on_the_results": {"notes": ["Other k-points, in another valley or along a flat band, lie so near an edge in energy that whether the gap is direct is too close to tell.", "By their charge within the atoms' spheres, at the nearest k-points that were calculated, the states at the top are 69% V d and 10% O p, and those at the bottom 78% V d. In these runs r²SCAN's own gap is 0.85 eV. The electrons' permittivity ε∞, in the RPA on r²SCAN's orbitals, is 4.6 on the finest mesh. The quasiparticles' weights Z are 0.69 at the top and 0.67 at the bottom.", "Convergence: meshes of 8 and 12 k-points, with the screening and the empty bands cut off at 100 eV, put the two edge states 2.16 eV apart. Extrapolating the mesh changes that by −0.05 eV, and extrapolating the basis by −0.09 eV. These steps are numerical, and only their sum is G₀W₀'s gap. The basis's effect was found on a coarse mesh, in the chemical cell with parallel spins, with cutoffs of up to 400 eV, and carried to these states by a fit on their orbitals. The gap's numerical error is about ±0.20 eV, mostly from the basis.", "With spin–orbit coupling and the spins along c, the gap is 2.01 eV. The shifts are those of like states in PBEsol+U, at the edges' k-points and others near them in energy. They are found in a fixed potential, so any reordering of the d orbitals is left out. Self-consistent r²SCAN+U was tried first, but didn't finish, or didn't reach this state or find its like levels.", "The remaining notes are on the crystal's structure and ground state.", "In its magnetic order, a distortion strains the crystal by up to 0.4%, which is averaged out in the structure that is given."]}, "run_times": {"this_property": ["Our DFT code, r²SCAN+U+rVV10 single point with band energies (12 atoms, 192 k-points, bands at 5 k-points, spin-polarised): 11 s on 16 vCPUs (Intel Xeon)."]}}